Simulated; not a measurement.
{"series": "Guests making the same hops into vacancies of amorphous W₄N, in which only the guest changes", "guest": "Bi", "host": "amorphous W₄N", "what": "One Bi atom on a site of W, hopping into a vacancy of that site's element beside it. A real glass needn't diffuse by vacancies, which can close up, above all when it's warm.", "method": "Plane-wave PAW DFT in our DFT code, in neutral cells at the host's own lattice, with a Gaussian smearing of 0.1 eV and no vibrational terms. r²SCAN relaxed the atoms to about 0.025 eV/Å, and ran climbing-image elastic bands to 0.06, at the one k-point (¼, ¼, ¼) and without the program's default test that a top has only one unstable direction. Its energies are single points with a search for lower electronic states, on a shifted 2×2×2 mesh, with a smooth cutoff centred on 510 eV, and are extrapolated to no smearing. PBEsol and RPBE have the same structures, scaled to the host's volume in that functional, with no relaxation or search of their own, so a very low barrier can come out negative. They start from r²SCAN's state, or for a foreign guest from V to Ni afresh, with a moment on it.", "search": "The learned potential PET-MAD-S 1.6 tried 24 random vacancies, each with up to three of its nearest like atoms. 24 stayed open at both ends of a hop with a barrier, and each took its easiest such hop. r²SCAN ran 12 of them for the host's own atom, and these are among those that it confirmed. So they aren't a fair sample of all its sites, and probably favour that atom over a guest. A guest starts from that atom's band. The potential also relaxed three bowed paths for it, and r²SCAN ran the lowest that went another way, if that was about as low. Other neighbours' hops, and the vacancy's way back round the guest, weren't tried.", "definitions": "The substitution energy is that of exchanging a host atom for the guest, with both elements as reservoirs. It and the binding count from any lower state to which the host relaxed once its atom was put back (host_settled_by_eV). A vacancy's formation energy is against its own element too. The binding is positive where the guest makes the vacancy cheaper to form. The barrier is the path's top over its start. The activation over the host's own atom is the guest's barrier, less that atom's on the same hop and less the binding. An element's reference is its crystal, relaxed in each functional: rhombohedral Bi; body-centred cubic W. A rate is (kT/h) exp(−barrier/kT), with that prefactor assumed, for a guest that is already at the start. It ignores the hop back, and so is no rate of diffusion. Neighbours lie within 0.45 Å of the sum of the two covalent radii. Charges and volumes are Bader's, and are null where the program warned of unstable basins at or beside the guest, and for Be, whose charges proved erratic. Moments are Hirshfeld's, and in a host that is otherwise no magnet a small one on the cell alone may be an artefact. atoms_near lists those within 3.6 Å of the guest, by their x, y and z from it in Å. band is at the one k-point, and gives each image's distance of the guest from its start in Å, and its energy in eV. Of the other bands, an unfinished one was usually stopped as too high, so its top is no saddle, and one to no well ends under 0.05 eV below its top. band's_warnings are the program's own codes. estimated_change_at_a_relaxed_volume_eV comes from the pressures and the bulk modulus, and isn't included in any value.", "lab_check": "This sort of host hasn't been checked. In metallic glasses, changes between guests in the main method's mean activation over the host's own atom missed those in measured activation energies of diffusion by 105% of their size.", "known_errors": "Sites differ, and one guest's barriers in one host scatter by a median 60% of their mean. A missed path leaves a barrier too high. Twice as many bowed paths from another seed moved 48 barriers by a mean of 0.000 eV (0.0% of their mean size). Going from the one k-point to the mesh moved 1309 barriers of voids and vacancies by a mean of 0.05 eV (5% of their mean size), and a 3×3×3 mesh then moved 16 voids' barriers by a mean of 0.02 eV (1% of their mean size). VASP's r²SCAN, on the same structures, differed from 23 barriers by a mean of 0.005 eV (0.5% of their mean size). The test of a top's order left 13 voids' barriers unchanged, 12 of them in metallic glasses. Three more, in trial cells of nitrides, gave no comparison, as the repeat found a lower start. No larger cell was tried.", "the_host": {"cells": "3 periodic cells with no surface, chosen from four or five for a low energy and no strong Bragg peak, though so small a cell can be partly ordered or demixed. Learned potentials quenched them from the melt (NEP89, under 1 GPa, at about 200 and 600 K/ps; PET-MAD-S 1.6 at about 1000 K/ps), with springs to keep hot anions from pairing. The learned PET-MAD-S 1.6 annealed each briefly and kept whichever of 550 or more local disturbances, swaps of unlike atoms among them, lowered it, and r²SCAN relaxed it to about zero stress. Such a glass can still settle further, and a deposited film can be more porous, less pure or crystalline.", "atoms_in_a_cell": {"N": 20, "W": 80}, "in_r²SCAN_without_spin": {"density_g_cm3": 17.42, "one_cell's_rough_bulk_modulus_GPa": 300, "states_at_the_Fermi_level_per_eV_and_atom": 0.53, "mean_Bader_charges_e": {"N": -1.56, "W": 0.39}}}, "over_the_hops": {"on_W_sites": {"substitution_energy_eV": {"count": 4, "mean": {"r²SCAN": 2.73, "PBEsol": 2.46, "RPBE": 2.74}, "r²SCAN's_range": [1.59, 3.75], "r²SCAN's_standard_error": 0.46, "methods'_agreement_beyond_0.05_eV": {"on_each_member's_sign": {"agree": 4, "disagree": 0}, "on_each_pair's_order": {"agree": 6, "disagree": 0}}}, "binding_to_the_vacancy_eV": {"count": 2, "mean": {"r²SCAN": 1.44, "PBEsol": 1.43, "RPBE": 1.42}, "r²SCAN's_range": [1.26, 1.62], "r²SCAN's_standard_error": 0.18, "methods'_agreement_beyond_0.05_eV": {"on_each_member's_sign": {"agree": 2, "disagree": 0}, "on_each_pair's_order": {"agree": 1, "disagree": 0}}}, "barrier_eV": {"count": 1, "mean": {"r²SCAN": 0.37, "PBEsol": 0.31, "RPBE": 0.28}, "methods'_agreement_beyond_0.05_eV": {"on_each_member's_sign": {"agree": 1, "disagree": 0}}}, "activation_over_the_host's_own_atom_eV": {"count": 1, "mean": {"r²SCAN": -2.38, "PBEsol": -2.28, "RPBE": -2.34}, "methods'_agreement_beyond_0.05_eV": {"on_each_member's_sign": {"agree": 1, "disagree": 0}}}}}, "hops": [{"hop": 1, "cell": 1, "between_sites_of": "W", "barrier_eV": {"r²SCAN": 0.37, "PBEsol": 0.31, "RPBE": 0.28}, "end_over_start_eV": {"r²SCAN": 0.17, "PBEsol": 0.12, "RPBE": 0.13}, "substitution_energy_eV": {"r²SCAN": 3.14, "PBEsol": 2.87, "RPBE": 3.2}, "binding_to_the_vacancy_eV": {"r²SCAN": 1.26, "PBEsol": 1.23, "RPBE": 1.22}, "activation_over_the_host's_own_atom_eV": {"r²SCAN": -2.38, "PBEsol": -2.28, "RPBE": -2.34}, "barrier_of_the_host's_own_atom_eV": {"r²SCAN": 1.49, "PBEsol": 1.36, "RPBE": 1.4}, "vacancy's_formation_energy_with_no_guest_eV": {"r²SCAN": 2.78, "PBEsol": 2.84, "RPBE": 2.61}, "log10_of_the_hop's_rate_per_s": {"100 °C": {"r²SCAN": 7.8, "PBEsol": 8.7, "RPBE": 9.2, "spread": 1.4}, "400 °C": {"r²SCAN": 10.3, "PBEsol": 10.8, "RPBE": 11.1, "spread": 0.8}}, "in_r²SCAN": {"with_no_vacancy": {"distance_from_the_site_Å": 0.1, "neighbours": {"W": {"count": 12, "shortest_Å": 2.68, "mean_Å": 2.89}}, "charge_e": -0.31, "volume_Å³": 18.9, "moment_μB": 0.0}, "at_the_start": {"neighbours": {"W": {"count": 11, "shortest_Å": 2.66, "mean_Å": 2.97}}, "charge_e": -0.18, "volume_Å³": 20.7, "moment_μB": 0.0, "atoms_near": "W -1.32 -1.90 1.32; W -0.65 2.39 -1.31; W -2.62 -0.61 -0.89; W 1.75 1.28 -1.84; W 0.86 -0.05 2.72; W 2.82 -0.11 0.49; W 1.34 2.36 1.04; W -0.49 -0.44 -2.84; W 2.08 -1.76 -1.66; W -0.51 -2.85 -1.47; W 1.97 -2.38 1.73"}, "at_the_top": {"neighbours": {"W": {"count": 13, "shortest_Å": 2.69, "mean_Å": 3.13}}, "charge_e": -0.05, "volume_Å³": 20.8, "moment_μB": 0.0, "atoms_near": "W -0.07 1.90 -1.91; W -0.71 -2.49 0.75; W 1.94 1.88 0.55; W 1.55 -0.58 2.25; W -2.05 -1.22 -1.45; W 2.24 0.69 -2.28; W -2.91 1.42 -0.57; W -0.57 3.19 0.64; W 3.26 -0.60 -0.08; W 0.13 -0.94 -3.23; W -3.11 -0.76 1.11; W -1.46 -0.78 3.07; W 0.22 1.76 3.01"}, "moving_most_across_the_top": "the guest", "at_the_end": {"neighbours": {"W": {"count": 11, "shortest_Å": 2.76, "mean_Å": 2.91}}, "charge_e": -0.31, "volume_Å³": 20.5, "moment_μB": 0.0}, "jump_Å": 1.76, "neighbours_left_behind": 6, "other_atoms_that_moved_over_1_Å": [], "band": [[0.0, 0.0], [0.0, 0.07], [0.4, 0.12], [0.9, 0.29], [1.2, 0.23], [1.7, 0.12], [1.8, 0.08]], "moved_with_spin": false, "rise_in_the_cell's_pressure_from_start_to_top_GPa": -0.24, "estimated_change_at_a_relaxed_volume_eV": {"barrier": 0.0}}}, {"hop": 2, "cell": 1, "between_sites_of": "W", "no_barrier": "From both sites the guest relaxed to within 1 Å of one place, so it makes no hop between them.", "no_binding": "The guest's places with and without the vacancy are 2.4 Å apart, so the difference between two sites would count as binding.", "doubts": ["At the start, the guest lies over 1 Å from its place in the hop of the host's own atom."], "substitution_energy_eV": {"r²SCAN": 3.75, "PBEsol": 3.5, "RPBE": 3.6}, "barrier_of_the_host's_own_atom_eV": {"r²SCAN": 0.72, "PBEsol": 0.54, "RPBE": 0.64}, "vacancy's_formation_energy_with_no_guest_eV": {"r²SCAN": 2.78, "PBEsol": 2.98, "RPBE": 2.64}, "in_r²SCAN": {"with_no_vacancy": {"distance_from_the_site_Å": 0.5, "neighbours": {"N": {"count": 1, "shortest_Å": 2.64, "mean_Å": 2.64}, "W": {"count": 9, "shortest_Å": 2.69, "mean_Å": 2.89}}, "charge_e": -0.13, "volume_Å³": 19.9, "moment_μB": 0.0}, "at_the_start": {"neighbours": {"W": {"count": 12, "shortest_Å": 2.78, "mean_Å": 3.06}}, "charge_e": -0.1, "volume_Å³": 21.9, "moment_μB": 0.0, "atoms_near": "W -1.37 2.42 0.11; W 2.74 -0.80 -0.45; N -0.86 0.60 -2.72; W -2.59 -0.09 1.50; W -0.37 -1.11 2.76; W 0.94 -0.17 -2.86; W 1.27 -2.50 1.14; W 1.79 2.39 0.83; W -0.16 1.66 2.63; W 0.39 -2.72 -1.49; W -1.59 -2.66 0.68; W 1.97 1.92 -1.72; W 2.22 0.08 2.44; N -1.70 -2.54 -1.42"}}}, {"hop": 3, "cell": 2, "between_sites_of": "W", "no_barrier": "From both sites the guest relaxed to within 1 Å of one place, so it makes no hop between them.", "substitution_energy_eV": {"r²SCAN": 2.44, "PBEsol": 2.25, "RPBE": 2.53}, "binding_to_the_vacancy_eV": {"r²SCAN": 1.62, "PBEsol": 1.64, "RPBE": 1.62}, "barrier_of_the_host's_own_atom_eV": {"r²SCAN": 0.39, "PBEsol": 0.3, "RPBE": 0.37}, "vacancy's_formation_energy_with_no_guest_eV": {"r²SCAN": 1.91, "PBEsol": 2.06, "RPBE": 1.84}, "in_r²SCAN": {"with_no_vacancy": {"distance_from_the_site_Å": 0.0, "neighbours": {"W": {"count": 11, "shortest_Å": 2.73, "mean_Å": 2.94}}, "charge_e": -0.3, "volume_Å³": 20.8, "moment_μB": 0.0}, "at_the_start": {"neighbours": {"W": {"count": 10, "shortest_Å": 2.81, "mean_Å": 3.03}}, "charge_e": -0.17, "volume_Å³": 23.2, "moment_μB": 0.0, "atoms_near": "W 1.77 2.09 0.64; W -1.31 -2.41 0.89; W 1.32 -0.95 2.38; W -2.53 -1.02 -1.11; W -0.56 2.66 -1.18; W -0.03 -2.47 -1.72; W -0.79 0.65 -2.85; W 2.13 1.24 -2.00; W 1.70 -2.72 0.45; W 3.33 -0.31 0.22; N -3.53 0.63 -0.08"}}}, {"hop": 4, "cell": 3, "between_sites_of": "W", "no_barrier": "From both sites the guest relaxed to within 1 Å of one place, so it makes no hop between them.", "no_binding": "Beside the vacancy the guest led to an arrangement that is lower for the host's own atom too, and that gain would count as binding.", "substitution_energy_eV": {"r²SCAN": 1.59, "PBEsol": 1.2, "RPBE": 1.64}, "barrier_of_the_host's_own_atom_eV": {"r²SCAN": 0.61, "PBEsol": 0.49, "RPBE": 0.56}, "vacancy's_formation_energy_with_no_guest_eV": {"r²SCAN": 2.11, "PBEsol": 2.2, "RPBE": 1.99}, "in_r²SCAN": {"with_no_vacancy": {"distance_from_the_site_Å": 0.4, "neighbours": {"N": {"count": 1, "shortest_Å": 2.6, "mean_Å": 2.6}, "W": {"count": 8, "shortest_Å": 2.69, "mean_Å": 2.92}}, "charge_e": -0.31, "volume_Å³": 22.7, "moment_μB": 0.0}, "at_the_start": {"neighbours": {"W": {"count": 8, "shortest_Å": 2.71, "mean_Å": 3.09}}, "charge_e": -0.21, "volume_Å³": 25.4, "moment_μB": 0.0, "atoms_near": "W -1.40 -0.10 2.32; W 0.71 -0.73 -2.57; W 2.18 1.94 -0.86; W 0.76 -2.62 1.40; N 2.53 -1.40 1.19; W 1.37 2.04 2.02; W -1.60 -1.87 -2.04; W -2.55 -2.00 0.54; N -1.68 2.22 -1.95; W -1.29 2.79 1.59; N 0.68 3.28 -1.01"}}}], "run_times": ["r²SCAN relaxations and elastic bands in our DFT code, for a hop into a vacancy, 3 runs (99 atoms): 30 to 52 s each on one H200.", "searches for lower electronic states, and single points in r²SCAN, PBEsol and RPBE, in our DFT code, 7 runs (99 to 100 atoms): 28 to 94 s each on one H200.", "a search for paths on the learned potential PET-MAD-S 1.6, 4 runs (99 atoms): 59 to 442 s each on 4 vCPUs (Intel Xeon).", "r²SCAN relaxations and elastic bands in our DFT code, for a hop into a vacancy, 5 runs (99 atoms): 15 to 34 s each on one H100.", "searches for lower electronic states, and single points in r²SCAN, PBEsol and RPBE, in our DFT code, 8 runs (99 to 100 atoms): 30 to 91 s each on one H100.", "r²SCAN relaxations in our DFT code, of a guest on the host's site, 4 runs (100 atoms): 136 to 343 s each on 8 vCPUs (AMD EPYC 9755).", "r²SCAN relaxation of an element's crystal in our DFT code, 2 runs (1 to 2 atoms): 9 to 18 s each on 8 vCPUs (AMD EPYC).", "PBEsol relaxation of an element's crystal in our DFT code, 2 runs (1 to 2 atoms): 7 to 12 s each on 8 vCPUs (AMD EPYC).", "RPBE relaxation of an element's crystal in our DFT code, 2 runs (1 to 2 atoms): 8 to 13 s each on 8 vCPUs (AMD EPYC)."]}